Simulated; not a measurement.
{"formula": "Fe2B", "space_group": "I4/mcm", "property": "phonon spectrum", "method": {"name": "harmonic phonons by finite displacements in r²SCAN", "program": "Our DFT code for the forces and phonopy 4.13 for the interpolation, with our own scripts for the force constants and sums", "known_error": "In our tests of r²SCAN, 11 of 136 crystals with a measured structure had an imaginary mode, and in 7 crystals whose lowest mode was at 20i to 73i cm⁻¹, VASP's lay within 9 cm⁻¹ of it."}, "notes": ["The force constants are from frozen waves at 4 distinct wavevectors, on a superlattice that is at least 8 Å across.", "The electrons are smeared by 0.15 eV, which weakens any anomaly that comes from the Fermi surface.", "The zone's boundary is listed only where a wave doubles the cell.", "The k-points can move a metal's low modes far: in our tests a denser mesh raised one by half in one metal, and made a large imaginary one real in another.", "The dispersion's lines are in the reciprocal axes of the conventional cell, and run from Γ up to the wave that doubles the primitive cell. A point with * is interpolated, which is least sure for the lowest branches, and can make a real mode imaginary. On a superlattice under 10 Å across, a low mode with * can be off by half or more, as one was in our test of HfVGe.", "A negative frequency is an imaginary one.", "Wavevectors q are in the reciprocal axes of the conventional cell.", "The remaining notes are on the crystal's structure and ground state.", "r²SCAN can give a metal moments that are too large, or that the real one lacks, and can choose the wrong order."], "caution": "Some of these results are doubtful; see the notes after them.", "values": {"has_imaginary_modes": null, "most_imaginary_frequency_cm-1": null, "most_imaginary_at": null, "highest_frequency_cm-1": null, "optical_frequencies_at_gamma_cm-1": null, "frequencies_at_zone_boundary_cm-1": null, "dispersion_cm-1": null, "density_of_states": null, "mean_frequency_cm-1": null, "zero_point_energy_meV_per_atom": null, "vibrational_entropy_J_per_K_mol_atoms": null, "isochoric_heat_capacity_J_per_K_mol_atoms": null}, "structure": {"cell": {"a": 5.095, "c": 4.231}, "sites": [["Fe", "8h", 0.1676, 0.6676, 0], ["B", "4a", 0, 0, 0.25]], "relaxed_in": "r²SCAN", "starting_structure": "a measured one from the Crystallography Open Database"}, "ground_state": {"method": "r²SCAN", "program": "our DFT code", "energy_above_hull_meV_per_atom": 0, "magnetic_order": "ferromagnetic"}, "notes_on_the_results": {"notes": ["There are imaginary modes at 1 of the 4 wavevectors that were calculated. The lowest calculated mode is 124i cm⁻¹ at Γ. It has 62% of its kinetic energy on Fe and 38% on B. B moves furthest. So in r²SCAN the crystal would distort at 0 K, but that functional can invent such a mode in a magnetic metal. In our test it gave a stable ferromagnet (hcp Co) a mode of about 250i cm⁻¹ in two codes, where PBEsol has a real one at 266 cm⁻¹. Only one calculated wavevector has an imaginary mode, and a large one, as in that test. So it may well be invented, and no number here counts as a value.", "The sums over the modes don't count as values, since they need every mode to be real. With every imaginary mode, which is 0.4% of all, taken as a real one of the same size, the sums over the zone give a mean frequency of 322 cm⁻¹, a zero-point energy of 59.9 meV per atom, and at 298 K an entropy of 19.3 and a heat capacity of 20.1 J/(K·mol of atoms). The lowest gap in the spectrum runs from 443 to 532 cm⁻¹.", "The forces are those of its calculated ferromagnetic order at 0 K.", "The remaining notes are on the crystal's structure and ground state.", "Learned potentials relaxed some other structures of this formula and put them higher, and DFT didn't calculate them, so one may still be lower."]}, "run_times": {"this_property": ["Our DFT code, r²SCAN single point (6 atoms, 1,536 k-points, spin-polarised): 57 s on 4 vCPUs (Intel Xeon).", "Our DFT code, r²SCAN single point, 14 runs (spin-polarised): from 52 s (6 atoms, 1,536 k-points) to 5.0 min (12 atoms, 768 k-points) on 16 vCPUs, summing to 40 min.", "phonopy, phonon spectrum and thermal properties from given force constants (6 atoms): 2 s on 4 vCPUs (AMD EPYC).", "phonopy, phonon density of states from given force constants (6 atoms): 1 s on 4 vCPUs (AMD EPYC).", "phonopy, phonon dispersion from given force constants (6 atoms): 2 s on 4 vCPUs (AMD EPYC).", "Together these used 11 vCPU-hours."]}}